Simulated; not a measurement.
{"formula": "HfSiO4", "space_group": "I4_1/amd", "property": "vacancy", "of": {"defect": "Hf vacancy", "charge": 0}, "method": {"name": "r²SCAN supercell, relaxed in a fixed cell", "program": "dft", "known_error": "In 25 pure metals the vacancy's energy was 0.3 eV from the measured one on average and up to 1.1 eV off, and five vacancies other than O's in compounds with a gap were 0.2 to 1.1 eV too low; no alloy or metallic compound was checked, and of magnetic compounds only two oxides, whose O vacancies were 0.3 and 0.9 eV too high."}, "notes": ["It is in a supercell of 96 atoms that repeats every 11.1 Å.", "In the compound the chemical potential of Hf is at most its element's, and wherever it is lower, the vacancy costs less by as much.", "Only the neutral defect was calculated, though in a crystal with a gap a charged one may cost less.", "The values leave out spin–orbit coupling.", "The remaining notes are on the crystal's structure and ground state.", "The gap in r²SCAN is typically 20 to 30% too narrow, by our tests."], "caution": "Some of these results are doubtful; see the notes after them.", "structure": {"origin_choice": 2, "cell": {"a": 6.582, "c": 5.971}, "sites": [["Hf", "4a", 0, 0.75, 0.125], ["Si", "4b", 0, 0.25, 0.375], ["O", "16h", 0, 0.0654, 0.1949]], "relaxed_in": "r²SCAN", "starting_structure": "a measured one from the Crystallography Open Database"}, "values": {"formation_energy_with_its_atom_put_in_its_element_eV": 20.23, "the_same_with_no_atom_moved_eV": 21.25, "element_as": "hcp Hf (space group P6_3/mmc)", "change_of_net_moment_muB": 2.0}, "ground_state": {"method": "r²SCAN", "program": "dft", "energy_above_hull_meV_per_atom": 0, "magnetic_order": "none"}, "notes_on_the_results": {"notes": ["Relaxing moves the nearest atoms: 8 O by between 0.23 Å inwards and 0.33 Å outwards. That counts only the distance from the site, and the whole move is up to 0.86 Å. The distances that shorten by 0.4 Å or more, to under 3.6 Å, are 1 O–O from 2.83 to 1.48 Å, 1 Hf–O from 4.04 to 3.28 Å, 1 O–Si from 3.30 to 2.56 Å, 1 O–Si from 3.53 to 2.68 Å, 1 O–O from 3.36 to 2.87 Å, 1 O–O from 3.74 to 3.22 Å and 1 more, which may include new bonds.", "The crystal's gap in r²SCAN is 6.00 eV, and the vacancy leaves 2.0 empty states in it, about 0.6 eV above the valence band, and 2.0 empty states in it, about 4.1 eV above the valence band. Its filled levels lie up to about 0.2 eV above the valence band.", "Many real oxides, nitrides and halides trap a hole on one or two anions beside a cation's vacancy, and a functional without exact exchange tends to spread it. So such a vacancy's empty levels may lie much deeper in the gap, and nothing here shows that it is a shallow acceptor.", "A learned potential (PET-OMat) gave DFT its first guess. It also pushed the atoms around this vacancy to look for other minima, and the lowest that it reached in that way led DFT to the form that counts. Such a search can miss a still lower one. Six further starting structures for DFT had a new bond or two between the vacancy's anions. Those gave no clearly lower form. Also relaxed: the same site from its first guess, 0.28 eV higher (its largest move is O's 0.21 Å); the same site from a starting structure with bonded anions, 2.05 eV higher (its largest move is O's 0.42 Å and its shortest new contact is O–O at 1.60 Å)."]}, "run_times": {"this_property": ["The learned potential PET-OMat, relaxations of a supercell with a vacancy (95 atoms, 1 defect position): 1.9 min on 16 vCPUs (AMD EPYC).", "r²SCAN relaxation in a fixed cell, 15 runs (95 atoms, 2×2×2 k-mesh): from 31 s (5 steps) to 4.6 min (spin-polarised, 13 steps) on 16 vCPUs (AMD EPYC), summing to 27 min.", "r²SCAN relaxation in a fixed cell, 2 runs (2×2×2 k-mesh, 6 steps): 4 s (96 atoms) and 5 s (95 atoms, spin-polarised) on one H100 GPU.", "r²SCAN single point, 28 runs (95 atoms, spin-polarised): from 37 s (2×2×2 k-mesh) to 3.5 min (3×3×3 k-mesh) on 16 vCPUs, summing to 35 min.", "r²SCAN single point, 2 runs (95 atoms, 2×2×2 k-mesh, spin-polarised): 4 to 5 s each on one H100 GPU.", "r²SCAN single point, 5 runs: from 4 s (12 atoms, 4×4×4 k-mesh) to 6.9 min (95 atoms, 2×2×2 k-mesh, spin-polarised) on 4 vCPUs, summing to 9.6 min.", "Together these used 18 vCPU-hours and 19 s of an H100.", "Its runs, timed or not, include those on the perfect crystal, but not any shared ones behind its element's energy."]}}